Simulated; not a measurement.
{"formula": "NiCoS4", "space_group": "P2_1/c", "property": "band gap", "method": {"name": "HSE06, without phonons or spin–orbit coupling", "program": "dft", "known_error": "In our tests HSE06 and r²SCAN disagreed on which magnets are half-metals, as on Co₂MnSi and Co₂FeSi, and we have no test of one spin's gap against measurement."}, "notes": ["HSE06 exaggerates a metal's splitting of the spins, and can make a half-metal of one that really has no such gap, or no moments.", "The calculation keeps the crystal's symmetry, so it could miss a gap that needs orbitals or charges to order, or atoms to pair.", "The remaining notes are on the crystal's structure and ground state.", "Without a U, r²SCAN can turn an insulating sulfide or selenide with moments into a metal, as r²SCAN did GaV₄S₈ in our tests, though most such metals had no gap in HSE06 either.", "r²SCAN can give a metal moments that are too large, or that the real one lacks, and can choose the wrong order."], "structure": {"cell": {"a": 5.561, "b": 5.623, "c": 5.642, "beta": 90.38}, "sites": [["Ni", "2a", 0, 0, 0], ["Co", "2d", 0.5, 0, 0.5], ["S", "4e", 0.1148, 0.103, 0.3972], ["S", "4e", 0.3987, 0.6109, 0.3907]], "relaxed_in": "r²SCAN", "starting_structure": "a calculated one from the Materials Project"}, "values": {"band_gap_eV": 0.0, "gap_of_one_spin_eV": 2.45}, "ground_state": {"method": "r²SCAN", "program": "dft", "energy_above_hull_meV_per_atom": 7, "band_gap_eV": 0.0, "magnetic_order": "ferrimagnetic"}, "notes_on_the_results": {"notes": ["It is a half-metal in HSE06: the minority spin has a gap of 2.45 eV, with the Fermi level about 1.1 eV above the gap's lower edge.", "In r²SCAN it is a half-metal too."]}, "run_times": {"this_property": ["HSE06 single point with band energies, 2 runs (12 atoms, 90 k-points, bands at 10 k-points, spin-polarised): 10 to 18 min each on 16 vCPUs (AMD EPYC).", "PBEsol+U single point, 6 runs (12 atoms, 16 k-points, spin-polarised): 4 to 18 s each on 4 vCPUs, summing to 52 s.", "PBEsol+U search for the lowest filling of the orbitals (12 atoms, 16 k-points, spin-polarised, light settings): 14 s on 4 vCPUs (Intel Xeon 6975P-C).", "Together these used 7.6 vCPU-hours."]}}